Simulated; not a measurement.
{"formula": "Cu2AsS4", "space_group": "I-42m", "property": "electric field gradients and quadrupole couplings", "method": {"name": "r²SCAN", "program": "dft", "known_error": "In our tests on 74 crystals, none a known magnet or with a U, 83 quadrupole couplings lay typically 10% from the measured ones, but small ones can be far off, and in four salts with nearly degenerate d orbitals Fe's Mössbauer splittings were mostly 1.6 to 3 times too large."}, "notes": ["The gradients are for atoms at rest. Vzz is the tensor's principal value of largest size. A coupling is the size of eQVzz/h, for the isotope's tabulated quadrupole moment Q (Stone, IAEA, INDC(NDS)-0833, 2021).", "The gradients are those of the magnetic state, whose order, uneven filling of the orbitals or slight distortion can give a site a gradient or an asymmetry that the structure's symmetry forbids. Where it makes a site's atoms differ, the largest is given. An NQR line leaves out the hyperfine field of that order, which would split it."], "caution": "Some of these results are doubtful; see the notes after them.", "values": {"sites": {"Cu": {"Vzz_1e21_V_per_m2": -0.26, "asymmetry": 0.0, "Vzz_axis": "along c", "isotope": "63Cu", "quadrupole_coupling_size_MHz": 1.36, "highest_NQR_line_MHz": 0.68}, "As": {"Vzz_1e21_V_per_m2": -0.75, "asymmetry": 0.0, "isotope": "75As", "quadrupole_coupling_size_MHz": 5.67, "highest_NQR_line_MHz": 2.83}, "S": {"Vzz_1e21_V_per_m2": 19.2, "asymmetry": 0.31, "isotope": "33S", "quadrupole_coupling_size_MHz": 32.2, "highest_NQR_line_MHz": 16.4}}}, "structure": {"cell": {"a": 5.344, "c": 9.795}, "sites": [["Cu", "4d", 0, 0.5, 0.25], ["As", "2a", 0, 0, 0], ["S", "8i", 0.245, 0.245, 0.1229]], "relaxed_in": "r²SCAN", "starting_structure": "a calculated one from the Alexandria database"}, "ground_state": {"method": "r²SCAN", "program": "dft", "energy_above_hull_meV_per_atom": 73, "magnetic_order": "ferromagnetic", "kind_of_order_is_decided_in_this_method": false}, "notes_on_the_results": {"notes": ["At Cu, a coarser mesh of k-points changes the gradient by 8%.", "By Löwdin's projections, Cu's d orbitals hold 9.65 electrons, and dxy + dx²−y² − (dxz + dyz)/2 − dz² is −0.02, with z along the axis of Vzz. These counts move charge from anions to cations, so they compare only between sites with like neighbours, and to about 0.03 electron. A positive imbalance makes Vzz more positive, but uneven p orbitals, which aren't counted, often outweigh it.", "At As and S, a coarser mesh of k-points may change the gradient by up to a quarter, or by 0.04 × 10²¹ V/m² where it is small.", "The remaining notes are on the crystal's structure and ground state.", "The magnetic order is undecided, since the lowest states are too close to rank with confidence. DFT often gives a metal weak moments that the real one lacks, so this one's may not be real."]}, "run_times": {"this_property": ["r²SCAN single point with electric field gradients, 2 runs (7 atoms, spin-polarised): 45 s (1,600 k-points) and 68 s (15×15×15 k-mesh) on 16 vCPUs (AMD EPYC).", "r²SCAN single point (7 atoms, 9×9×9 k-mesh, spin-polarised): 89 s on 4 vCPUs (AMD EPYC).", "Together these used 36 vCPU-minutes."]}}